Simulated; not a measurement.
{"formula": "Hf2RhAl3", "space_group": "P6_3/mmc", "property": "magnetic moments under pressure", "method": {"name": "r²SCAN, from cells of slightly less and more volume with the shape and atoms relaxed, at 0 K", "program": "dft", "known_error": "In our tests of r²SCAN on three strongly magnetic metals, the net moment's fall with pressure was within 12% of the measured one in two of them, but three times too small in YFe₂, and in 29 crystals whose d ln m/d ln V was 1 or more, another meta-GGA found no magnetic order in half, and typically differed by a factor of two in the rest."}, "notes": ["The values leave out spin–orbit coupling.", "The remaining notes are on the crystal's structure and ground state.", "r²SCAN can give a metal moments that are too large, or that the real one lacks, and can choose the wrong order."], "caution": "The crystal's structure or ground state is in some doubt; see the notes after the results.", "structure": {"cell": {"a": 5.262, "c": 8.337}, "sites": [["Hf", "4f", "1/3", "2/3", 0.0622], ["Rh", "2a", 0, 0, 0], ["Al", "6h", 0.8321, 0.6642, 0.25]], "relaxed_in": "r²SCAN", "starting_structure": "a calculated one from the Alexandria database"}, "values": {"log_moment_slope_with_log_volume": 1.02, "hydrostatic_bulk_modulus_GPa": 150}, "ground_state": {"method": "r²SCAN", "program": "dft", "energy_above_hull_meV_per_atom": 0, "magnetic_order": "ferromagnetic"}, "notes_on_the_results": {"notes": ["With 2% less and more volume (steps of 0.02 in ln V), and the shape and atoms relaxed, in the same magnetic order, the pressure changes by +3.12 and −2.87 GPa, which is a bulk modulus of 150 GPa. Each 1% of volume changes a by 0.35% and c by 0.29%.", "The integral of the spin density's size, which is 0.26 μB per atom, changes by −1.96% when squeezed and by +2.11% when stretched, so d ln m/d ln V is 1.02. The net moment changes by −0.022 and +0.024 μB per formula unit.", "The remaining notes are on the crystal's structure and ground state.", "Learned potentials relaxed some other structures of this formula and put them higher, and DFT didn't calculate them, so one may still be lower."]}, "run_times": {"this_property": ["r²SCAN relaxation in a fixed cell, 5 runs (12 atoms, 600 k-points, spin-polarised): from 15 s (1 step) to 38 s (3 steps) on 16 vCPUs, summing to 2.0 min."]}}